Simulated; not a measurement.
{"formula": "CaPdAuSi2", "space_group": "I-4m2", "property": "Mössbauer parameters", "of": {"nucleus": "197Au"}, "method": {"name": "r²SCAN", "program": "dft", "known_error": "Those of linear gold(I) were 11 to 38% too small, and those of square-planar gold(III) up to 1.9 mm/s off, most of all where the measured one is near zero."}, "notes": ["Spin–orbit coupling is left out, which can move the gradients at and beside Au. In our tests it moved some heavy elements' by next to nothing, and Bi's in Bi₂Se₃ by over half.", "The line was fitted to shifts from −1.47 to +2.45 mm/s, so one outside that range may be further off."], "values": {"sites": {"Au": {"isomer_shift_mm_per_s": null, "quadrupole_splitting_mm_per_s": 0.17, "Vzz_1e21_V_per_m2": 1.64, "asymmetry": 0, "Vzz_axis": "along c"}}}, "structure": {"cell": {"a": 4.269, "c": 9.912}, "sites": [["Ca", "2a", 0, 0, 0], ["Pd", "2c", 0, 0.5, 0.25], ["Au", "2d", 0, 0.5, 0.75], ["Si", "4e", 0, 0, 0.3819]], "relaxed_in": "r²SCAN", "starting_structure": "a calculated one from the Open Quantum Materials Database"}, "ground_state": {"method": "r²SCAN", "program": "dft", "energy_above_hull_meV_per_atom": 0, "magnetic_order": "none"}, "notes_on_the_results": {"notes": ["The parameters are for atoms at rest. Velocities are for the γ ray of 77.3 keV. The splitting has the sign of eQVzz, for the ground level's tabulated quadrupole moment Q of +547 mb (Stone, IAEA, INDC(NDS)-0833, 2021).", "At Au the isomer shift comes out as +3.02 mm/s.", "At Au, a coarser mesh of k-points changes the quadrupole splitting by 0.01 mm/s.", "By Löwdin's projections in the DFT code, Au's d orbitals hold 9.55 electrons, and dxy + dx²−y² − (dxz + dyz)/2 − dz² is 0.00, with z along the axis of Vzz. These counts move charge from anions to cations, so they compare only between sites with like neighbours, and to about 0.03 electron. A positive imbalance makes Vzz more positive, but uneven p orbitals, which aren't counted, often outweigh it.", "The isomer shift is against a source in Pt, from the density at the nucleus by a straight line that is fitted to the measured shifts of 12 sites. It misses those by nearly a fifth of their range, so the shift isn't given as a value."]}, "run_times": {"this_property": ["r²SCAN single point with electric field gradients (5 atoms, 4,500 k-points): 94 s on 4 vCPUs (Intel Xeon).", "r²SCAN single point with electric field gradients on a coarser k-mesh as a check (5 atoms, 2,025 k-points): 25 s on 4 vCPUs (Intel Xeon).", "r²SCAN single point (5 atoms, 972 k-points): 14 s on 4 vCPUs (AMD EPYC).", "Together these used 8.9 vCPU-minutes."]}}